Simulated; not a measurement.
{"formula": "Mg17IrZn11", "space_group": "Cm", "property": "orbital make-up of the electronic states", "method": {"name": "r²SCAN, with Löwdin's projections of the states", "program": "our DFT code", "known_error": "In our tests on 61 crystals, our DFT code and VASP agreed within 0.05 eV on a centre and 1 point on a share nine times in ten, but another choice of orbitals often changes a share by 10 to 60% of itself, and typically moves a centre by 0.1 eV, or by 0.3 for an early metal's d and 0.7 for a metal's p."}, "notes": ["Our DFT code projects the states on free atoms' orbitals, made orthogonal by Löwdin's method, and our own script averages over energy, so counts and shares are approximate.", "A shell's centre is the mean energy of the middle 80% of its filled states, over all its element's atoms, and its marks are the means around their 10% and 90% points. Its count includes its share of the bonds, so a formally empty shell has one too.", "In our tests against measurement (in arXiv:1505.05245 and arXiv:2007.11150), r²SCAN put the d states of Zn and Cd 1.6 to 3.2 eV too high.", "Energies are from the Fermi level, and states are counted down to −12 eV, or −17 for Zn 3d. A shell may have gaps between its marks, so its centre is a mean and needn't be a level. Weight in a distant band can pull a mark far out, and the centre too.", "Densities of states are of both spins, and are converged to about 5%, except beside narrow peaks and in dips. Those at the Fermi level are averaged over about 0.1 eV, so beside a steep edge they take in its tail.", "These states are calculated without spin–orbit coupling, which would split Ir 5d."], "caution": "Some of these results are doubtful; see the notes after them.", "values": {"filled_shells": {"Ir 5d": {"electrons_per_atom": 8.7, "centre_eV": -2.53, "lower_mark_eV": -4.0, "upper_mark_eV": -1.2}, "Zn 3d": {"electrons_per_atom": 10.0, "centre_eV": -7.64, "lower_mark_eV": -8.0, "upper_mark_eV": -7.3}}, "states_at_the_fermi_level_per_eV_per_atom": 0.28, "mean_states_per_eV_per_atom_in_ranges_from_the_fermi_level": {"−1.5 to 0 eV": 0.32, "−0.3 to 0 eV": 0.3, "0 to 0.3 eV": 0.31, "0 to 1.5 eV": 0.33}, "shares_at_the_fermi_level_percent": {"Ir 5d": 5, "Zn 3d": 1, "the rest": 94}, "states_at_the_fermi_level_per_eV_per_atom_of_its_element": {"Ir 5d": 0.39, "Zn 3d": 0.005}}, "structure": {"cell": {"a": 10.13, "b": 14.281, "c": 8.76, "beta": 124.81}, "sites": [["Mg", "2a", 0, 0, 0], ["Mg", "2a", 0.0167, 0, 0.6587], ["Mg", "2a", 0.3423, 0, 0.3487], ["Mg", "2a", 0.338, 0, 0.7231], ["Mg", "2a", 0.6117, 0, 0.3026], ["Mg", "4b", 0.0183, 0.3001, 0.3186], ["Mg", "4b", 0.0549, 0.3642, 0.0092], ["Mg", "4b", 0.214, 0.1994, 0.6907], ["Mg", "4b", 0.333, 0.3332, 0.0026], ["Mg", "4b", 0.3499, 0.3374, 0.4173], ["Mg", "4b", 0.4717, 0.1515, 0.6252], ["Ir", "2a", 0.6533, 0, 0.8381], ["Zn", "2a", 0.8236, 0, 0.191], ["Zn", "4b", 0.0096, 0.1842, 0.8235], ["Zn", "4b", 0.099, 0.0928, 0.3764], ["Zn", "4b", 0.1858, 0.1825, 0.1919], ["Zn", "4b", 0.283, 0.0903, 1.0086], ["Zn", "4b", 0.2418, 0.408, 0.6487]], "relaxed_in": "r²SCAN", "starting_structure": "a calculated one from the Alexandria database"}, "ground_state": {"method": "r²SCAN", "program": "our DFT code", "energy_above_hull_meV_per_atom": 33, "magnetic_order": "none"}, "notes_on_the_results": {"notes": ["Within 1.5 eV of the Fermi level the density of states, per eV and atom and averaged over about 0.1 eV, is highest (0.38) at the lower end of that range. Within 1.5 eV of the Fermi level it is lowest (0.26) at −0.40 eV.", "The rest of the states lies in shells that aren't named, such as most elements' outer s, or in no orbital, as between the atoms. At the Fermi level it is so large that the named shells are a poor description. Most metals' empty p shells aren't projected on, so their neighbours' counts and shares take in part of that weight."]}, "run_times": {"this_property": ["Our DFT code, r²SCAN single point with density of states (29 atoms, 5×5×5 k-mesh, 9×9×9 k-mesh for the density of states): 7.2 min on 16 vCPUs (Intel Xeon)."]}}